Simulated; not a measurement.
{"formula": "CaBiCr2O8", "space_group": "I-4m2", "property": "surface energy and work function", "of": {"face": "(1 0 1)", "terminations": ["Bi, with 2 O at 0.41 Å beneath it as cut", "Ca, with 2 O at 0.40 Å beneath it as cut"]}, "method": {"name": "r²SCAN on a slab", "program": "dft", "known_error": "In our r²SCAN tests on four faces of Fe and Ni, work functions were 0.25 to 1.0 eV too low, and Fe's mean surface energy matched measurement; other magnets' are untested."}, "notes": ["The slab was started in the crystal's magnetic order, and no other was tried at the face.", "The surface stress is rough: in our test on one face of a metal, it went from 0.8 to 1.9 N/m with the mesh and the thickness.", "The moments are sizes, for each element's outermost atoms, however deep those lie. Each is within a sphere whose radius is about 0.4 of its atom's shortest bond, so a change in that bond at the face changes the value by that alone.", "The cut breaks 8.6 Bi–O (2.38 to 2.48 Å) and 8.6 Ca–O (2.39 to 2.50 Å) bonds per nm², for the two new faces together.", "The slab's two sides differ, so its energy and stress are their means, and any pair of numbers is in the order of the terminations.", "The slab's atoms weren't shaken in DFT, so any distortion that orders the orbitals at the face may have been missed. In our tests with a U on six faces whose ions have a choice of orbitals, shaking lowered two surface energies, by 12 and 23%.", "The slab is bare and stoichiometric. A learned potential (PET-OMat) chose its cut and starting positions, from which r²SCAN relaxed it, with its middle held. A reconstruction may have been missed, and no other thickness was tried.", "The values leave out spin–orbit coupling.", "The remaining notes are on the crystal's structure and ground state.", "Without a U, r²SCAN can turn an insulating oxide or halide with moments into a metal.", "r²SCAN can give a metal moments that are too large, or that the real one lacks, and can choose the wrong order."], "caution": "Some of these results are doubtful; see the notes after them.", "values": {"mean_surface_energy_J_per_m2": 0.52, "work_function_eV": [3.9, 3.44], "mean_tensile_surface_stress_averaged_over_directions_N_per_m": -0.1, "outer_atoms_move_out_from_slab_middle_A": [{"Bi": -0.22}, {"Ca": -0.35}], "moment_within_spheres_of_topmost_atoms_μB": [{"Cr": 0.14}, {"Cr": 0.19}], "their_moment_within_spheres_in_the_crystal_μB": [{"Cr": 0.44}, {"Cr": 0.42}]}, "structure": {"cell": {"a": 7.247, "c": 6.328}, "sites": [["Ca", "2a", 0, 0, 0], ["Bi", "2c", 0, 0.5, 0.25], ["Cr", "2b", 0, 0, 0.5], ["Cr", "2d", 0, 0.5, 0.75], ["O", "8i", 0.1806, 0, 0.6634], ["O", "8i", 0.321, 0, 0.0848]], "relaxed_in": "r²SCAN", "starting_structure": "a calculated one from the Alexandria database", "slab": {"atoms": 36, "thickness_A": 14.3, "surface_cell": {"a": 6.02, "b": 6.02, "gamma": 106.0}}}, "ground_state": {"method": "r²SCAN", "program": "dft", "energy_above_hull_meV_per_atom": 40, "magnetic_order": "ferromagnetic"}, "notes_on_the_results": {"notes": ["Relaxed in a learned potential, the crystal itself gains a little by distorting, which may have lowered this surface energy by up to 0.03 J/m².", "In r²SCAN+U (U = 1 eV on Cr) the crystal is a metal. Here it's relaxed and cut without the U, which our slabs keep only for closed shells, or for magnets with a clear gap. The slab's d or f electrons may still have settled in other orbitals than the crystal's, which isn't checked directly.", "Another cut of this face gives 0.59 J/m², as the mean of its two sides.", "The remaining notes are on the crystal's structure and ground state.", "The Cr ions lie on a symmetry axis and, by a rough count from the net moment, may have their d level partly filled, and no run started from a Jahn–Teller distortion that alternates from ion to ion. So r²SCAN could have missed a gap that needs such a distortion, or an order of the orbitals or charges."]}, "run_times": {"this_property": ["The learned potential PET-OMat, first guess at the structure, which DFT may not use (12 atoms): 9 s on 4 vCPUs (AMD EPYC).", "The learned potential PET-OMat, screening and relaxations of candidate slabs, 3 runs (at most 96 atoms): from 2.6 min (1 face) to 9.8 min (13 faces) on 16 vCPUs (AMD EPYC), summing to 16 min.", "r²SCAN relaxation in a fixed cell, 4 runs (spin-polarised, cell with vacuum): from 97 s (24 atoms, 36 k-points, 7 steps) to 4.4 min (36 atoms, 30 k-points, 8 steps) on 16 vCPUs (Intel Xeon), summing to 13 min.", "r²SCAN single point, 7 runs (spin-polarised): from 54 s (12 atoms, 1,053 k-points) to 3.3 min (36 atoms, 81 k-points, cell with vacuum) on 16 vCPUs (Intel Xeon), summing to 17 min.", "Together these used 12 vCPU-hours.", "These runs were for 4 cuts of its faces together."]}}